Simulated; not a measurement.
{"formula": "CdInPSe", "space_group": "R3m", "property": "point defect", "of": {"defect": "Cd vacancy"}, "method": {"name": "DD-RSH-CAM supercell at one k-point, with the atoms held where r²SCAN+rVV10 left them after a search in PBEsol, and corrected for its size", "program": "VASP 6.6.1, with our DFT code for the band gap and the permittivities, and pydefect 0.10.1 for the correction"}, "notes": ["Charges from +2 to −2 were calculated, in a supercell of 48 atoms whose images lie 11.2 Å apart. There, at one mean-value k-point, away from Γ, VASP relaxed 23 defect structures with PBEsol, and then, with r²SCAN+rVV10, the best at each charge that the defect held. A relaxation stops, often at its first step in the second functional, once it is predicted to gain under 4 meV more in the first or 8 meV in the second, and that gain is counted. One that runs out of steps may have up to 50 meV left. The size correction (after Kumagai and Oba) uses a static permittivity of 11.3 to 11.4 by axis.", "At a charge of 0 or above, the vacancy's holes can bond the anions around it in many ways. So further starting structures brought those anions together, or moved one towards the empty site. The most promising new structures, if any, were also relaxed in r²SCAN+rVV10, and count where it finds them clearly lower. A still lower one isn't ruled out.", "Only the nearest neighbours are listed, so longer bonds may be left out."], "caution": "The crystal's structure or ground state is in some doubt; see the notes after the results.", "values": {"host_band_gap_eV": 1.56, "stable_charges": [2, -1, -2], "further_charges_may_be_stable": true, "transition_levels": [{"charges": "+2/-1", "above_valence_band_eV": null, "below_conduction_band_eV": null}, {"charges": "-1/-2", "above_valence_band_eV": 1.07, "below_conduction_band_eV": 0.49}]}, "structure": {"cell": {"a": 4.211, "c": 20.953}, "sites": [["Cd", "3a", 0, 0, 0], ["In", "3a", 0, 0, 0.4903], ["P", "3a", 0, 0, 0.1207], ["Se", "3a", 0, 0, 0.6165]], "relaxed_in": "r²SCAN+rVV10", "starting_structure": "a calculated one, made by putting other elements into a structure from the Materials Project or the Crystallography Open Database and relaxing it with the learned potential PET-OMat"}, "ground_state": {"method": "r²SCAN+rVV10", "program": "our DFT code", "energy_above_hull_meV_per_atom": 18, "magnetic_order": "none"}, "notes_on_the_results": {"notes": ["VASP then ran DD-RSH-CAM on five of the defect's structures and on the perfect cell, with the atoms held. Those are the states that were stable in r²SCAN or might become so, and the hybrid hasn't tested any other charge. The valence-band top is the perfect cell's highest level, moved by r²SCAN's step from its k-point to the true top, and the gap of 1.6 eV is DD-RSH-CAM's by our DFT code. DD-RSH-CAM's share of exact exchange falls from 100% at short range to 12% at long range, which is the inverse of the crystal's electronic permittivity, and is half way between at 0.4 Å.", "A hybrid can put a charge's structures and spins in another order than r²SCAN+rVV10 does, and tends to favour bonds between anions. So any other one that r²SCAN+rVV10 had relaxed was to be repeated too, if by r²SCAN+rVV10's differences of energy it would come within 0.2 eV of being stable in DD-RSH-CAM, or within 0.8 eV where it has more such bonds than r²SCAN+rVV10's choice. That added one run, at a charge of +2, but that changes none of the stable states.", "As the Fermi level rises through the gap, the defect's charge goes from +2 to −1, then −2. (−1/−2) lies 1.07 eV above the valence-band top and 0.49 eV below the conduction-band bottom.", "At a charge of −2, its nearest P (at first 2.53 Å away) moves about 0.25 Å inwards, and its 3 nearest Se (at first 2.65 Å away) move about 0.25 Å inwards. At a charge of −1, with one unpaired electron and 70% of the atoms' spin on one P, its nearest P (at first 2.53 Å away) moves about 0.2 Å outwards, and its 3 nearest Se (at first 2.65 Å away) move about 0.3 Å inwards. At a charge of +2, one Se atom nearby moves 2.3 Å, into the empty site, and then has 1 P at 2.31 Å and 1 Se at 2.44 Å.", "With self-interaction taken out, the study in r²SCAN traps a hole 0.93 eV from the valence-band top, at a charge of −1. Methods can differ by half an eV or more on such a carrier, even on one structure.", "Separate calculations, on this crystal or similar ones, suggest that, at a charge of +2 or +1, the vacancy may have a lower structure than this search found. So the values that this is estimated to change most aren't given, and others may be off by some tenths of an eV. The other values and notes are for the structures that were found, which may persist behind a barrier that wasn't calculated.", "The remaining notes are on the crystal's structure and ground state.", "At its size, the gap in r²SCAN+rVV10 is typically 20 to 40% too narrow, by our tests, and can be under half the real one."], "on_the_method": {"known_error": "This sort of defect wasn't checked systematically, but donors' levels deeper than 0.1 eV were 0.4 eV from measured ones on average, and anion vacancies' 0.2 eV."}}, "run_times": {"this_property": ["Our DFT code, r²SCAN DFPT permittivity and Born charges with their ground state (4 atoms, 242 k-points, 1,323-point k-mesh for the density and further k-points of its own for the field's response): 1.7 min on 4 vCPUs (AMD EPYC).", "Our DFT code, RPA@r²SCAN dielectric matrix at one q-point with its ground state (4 atoms, 4 k-points, 963 empty bands, 150 eV screening cutoff): 8 s on 16 vCPUs (AMD EPYC).", "Our DFT code, DD-RSH-CAM single point (4 atoms, 196 k-points): 35 s on 16 vCPUs (AMD EPYC).", "Our DFT code, DD-RSH-CAM's screened stand-in single point with band energies (4 atoms, 196 k-points, bands at 1 k-point): 43 s on 16 vCPUs (AMD EPYC).", "Our DFT code, r²SCAN single point, 2 runs (4 atoms): 6 s (108 k-points) and 8 s (392 k-points) on 4 vCPUs (AMD EPYC).", "Our DFT code, r²SCAN single point with band energies, 5 runs (4 atoms): from 7 s (242 k-points, bands at 12 k-points) to 17 s (242 k-points, bands at 150 k-points) on 4 vCPUs (AMD EPYC), summing to 50 s.", "Our DFT code, HSE06 single point with band energies (4 atoms, 196 k-points, bands at 1 k-point): 36 s on 16 vCPUs (AMD EPYC).", "Our DFT code, r²SCAN DFPT Γ-point phonons, permittivity and Born charges with their ground state (4 atoms, 242 k-points, 1,323-point k-mesh for the density and further k-points of its own for the field's response): 41 s on 16 vCPUs (AMD EPYC).", "pydefect, finite-size charge corrections, 32 runs: 2 to 3 s each on 4 vCPUs, summing to 78 s.", "Its runs, timed or not, include those on the perfect crystal, and the semilocal search for the defect's structures."]}}